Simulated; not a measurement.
{"material": "amorphous Al₅₄Na₂₅P₁₁Si₁₀ oxide", "nominal_atomic_percent": {"Al": 22.41, "Na": 10.37, "O": 58.51, "P": 4.56, "Si": 4.15}, "how_its_cells_were_made": "The learned potential PET-MAD-S 1.6 cooled 6 melts of about 102 atoms (starting temperature 3300 to 3700 K) at 73 to 82 K/ps, with its pressure corrected to DFT's, to 45% of their starting temperature, and then to 300 K in a few ps. VASP, in r²SCAN+rVV10 without spin, then relaxed each glass's atoms and volume at 0 K. Springs kept the hot anions from pairing. So fast a quench leaves more disorder than a real glass has, and the composition may really crystallise or unmix.", "cells": 6, "density": {"method": "The volume that VASP's r²SCAN+rVV10 gave after the learned potential's quench.", "known_error": "It was 4% from the measured density (root mean square) in 45 oxide glasses and dense films.", "g_per_cm3": 2.67}, "thermal_conductivity": {"method": "Calculated by the harmonic theory of Allen and Feldman, in r²SCAN+rVV10 without spin, by our plane-wave PAW DFT code. That relaxed each cell's atoms again at its volume, to 0.003 eV/Å, and found its force constants by perturbation theory, at 500 eV and Γ. They were interpolated to 4×4×4 wavevectors, with the long-ranged forces of the Born charges. A mode's diffusivity sums its couplings to the others by the heat flux, and we gave that sum's delta function a Gaussian's standard deviation of 1.3 to 1.4 meV, which is four spacings of the lower half of the modes. The modes have Bose–Einstein statistics, and the structure is frozen at every temperature. Anharmonicity, the long free paths of sound waves, any electrons' heat and a film's interfaces are left out.", "known_error": "It usually reads low, and it failed its check on films. For about 55 bulk oxide glasses at room temperature, it gave a median 0.8 of the measured value, and 0.65 to 1.1 for eight in ten. About a quarter of those were measured as diffusivities, which we multiplied by our own heat capacities. For 19 oxide and nitride films the median was 0.8 too, but that range was 0.5 to 1.6, and it predicted the changes between one laboratory's films no better than assuming none. In–Zn and In–Ga–Zn oxides read 0.45 to 0.75, and no oxide of Hf or Zr could be checked. Other temperatures are nearly unchecked, and the cold values can be much lower still, as Si₃N₄'s was at 100 K.", "numerical_tests": "In tests on three to fourteen oxide cells each, other k-points, a higher cutoff or HSE06 moved the value at 300 K by under 2%. Twice the atoms moved Al₂O₃'s by 2%, and SiO₂'s by −1 ± 8%. VASP's force constants, with our own sum, agreed within 3% in two cells.", "cautions": ["Some of these results are doubtful; see the notes after them."], "at_300_k_w_per_m_k": 0.959, "its_standard_error_over_the_cells": 0.02, "by_cell_at_300_k_w_per_m_k": {"1": 0.912, "2": 1.0, "3": 0.916, "4": 0.955, "5": 1.04, "6": 0.934}, "thermal_diffusivity_at_300_k_mm2_per_s": 0.444, "by_temperature_w_per_m_k": {"100 K": 0.469, "150 K": 0.661, "200 K": 0.795, "250 K": 0.89, "300 K": 0.959, "400 K": 1.05, "500 K": 1.1, "600 K": 1.13}, "notes_on_the_results": {"cautions": ["In cells 4 and 6, some interpolated modes away from Γ are imaginary, and are left out.", "In cell 6, halving or doubling the Gaussian changes the value at 100 K by 18%."]}}, "minimum_thermal_conductivity": {"method": "Cahill and Pohl's formula, for comparison, with the speeds of sound from Voigt's averages of VASP's r²SCAN+rVV10 elastic constants. For those a learned potential proposed how the ions follow a strain.", "known_error": "For about 75 oxides and nitrides, the value at 300 K was a median 1.0 times the measured one, and 0.7 to 1.6 for eight in ten. Such cells' Young's moduli average about a fifth under the measured ones, so the speeds are probably a tenth low.", "longitudinal_and_transverse_speeds_km_per_s": [6.02, 3.44], "at_300_k_w_per_m_k": 1.1, "at_high_temperature_w_per_m_k": 1.3}, "thermodynamics": {"method": "Our harmonic sums over the same r²SCAN+rVV10 modes of our DFT code, at constant volume.", "known_error": "They weren't checked against measurements. They leave out anharmonicity, expansion, the glass transition and the configurational entropy.", "heat_capacity_j_per_g_k": {"100 K": 0.307, "150 K": 0.473, "200 K": 0.608, "250 K": 0.719, "300 K": 0.807, "400 K": 0.934, "500 K": 1.01, "600 K": 1.07}, "vibrational_entropy_at_300_k_j_per_k_and_mole_of_atoms": 16.2, "zero_point_energy_mev_per_atom": 88.7}, "vibrations": {"method": "Our sums over the same harmonic r²SCAN+rVV10 modes and Allen–Feldman diffusivities of our DFT code, with the cells pooled. A participation ratio is 1 where all atoms share a mode's energy equally.", "known_error": "They weren't checked against measurements. In four cells of various glasses, VASP's wavenumbers agreed within about 5 cm⁻¹ (root mean square). So small a cell describes the lowest band poorly, and overstates a localised mode's participation ratio.", "columns": ["per cent of the modes", "their mean diffusivity in mm²/s", "per cent of the conductivity at 300 K", "their mean participation ratio at Γ", "per cent of the infrared intensity at Γ, by the Born charges of every cell"], "by_wavenumber_per_cm": {"0 to 100": [6.1, 0.768, 15.9, 0.25, 0.8], "100 to 200": [15.9, 0.545, 28.2, 0.34, 2.6], "200 to 300": [14.3, 0.506, 21.9, 0.43, 3.5], "300 to 400": [12.6, 0.43, 14.8, 0.44, 6.5], "400 to 500": [10.3, 0.323, 7.9, 0.42, 8.3], "500 to 600": [8.4, 0.273, 4.5, 0.34, 8.9], "600 to 700": [8.1, 0.255, 3.4, 0.3, 10.4], "700 to 800": [6.8, 0.193, 1.7, 0.23, 11.9], "800 to 900": [4.3, 0.135, 0.6, 0.1, 12.2], "900 to 1000": [4.7, 0.123, 0.4, 0.09, 13.3], "1000 to 1100": [5.2, 0.153, 0.5, 0.1, 11.8], "1100 to 1200": [2.6, 0.152, 0.2, 0.07, 8.1], "1200 to 1300": [0.6, 0.071, 0.0, 0.03, 1.6]}}, "dielectric_response": {"method": "Perturbation theory in r²SCAN+rVV10 by our DFT code, on a shifted 2×2×2 mesh, with the ions' part from the harmonic modes at Γ. One soft mode can dominate that part in a cell, so these are medians over every cell.", "known_error": "These weren't themselves checked against measurements. In 356 oxide cells both constants were a median 2% above those of a method in VASP, whose static constant erred by about 25% against measured oxides. That one was 1.6 to 1.8 times too high for five of nine films with much La or Zr, and only 0.4 to 0.6 of the four highest measured constants, those of Nb₂O₅, SrTa₂O₆, LaLuO₃ and a bismuth borate.", "electronic_dielectric_constant": 2.43, "static_dielectric_constant": 7.17, "mean_born_charges_e": {"Al": 2.61, "Na": 1.1, "O": -1.67, "P": 3.36, "Si": 3.07}}, "run_times": ["r²SCAN+rVV10 relaxation, perturbation theory with a field and Allen–Feldman sums in our DFT code, 6 runs (100 to 103 atoms): 383 to 497 s each on 16 vCPUs (AMD EPYC)."]}